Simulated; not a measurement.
{"defect": "Hf in place of Si", "place": "1.6 Å into the amorphous SiO₂ from interface 2, monoclinic HfO₂(001) over amorphous SiO₂", "stack": "monoclinic HfO₂(001) on amorphous SiO₂", "series": ["Hf on the Si site of amorphous SiO₂ in a stack of monoclinic HfO₂(001) on amorphous SiO₂, by its depth at interface 2, monoclinic HfO₂(001) over amorphous SiO₂"], "model": "The clean cell has 267 atoms and is 11.5 × 11.6 Å in the plane. It repeats 13 Å of monoclinic HfO₂ and 14 Å of amorphous SiO₂, with no vacuum. The periodic stack has 13 Å of monoclinic HfO₂(001), at its own lattice, and 14 Å of amorphous SiO₂, with two abrupt interfaces and no hydrogen. The glass was melted and quenched between the crystal's faces, with springs to keep the crystal whole, on the learned potential NEP89, and then annealed on the learned potential PET-MAD, while a restraint kept the layers from polarising along the normal. This one was chosen from 8 that r²SCAN relaxed, by their energies, gaps, built-in fields and odd coordinations. r²SCAN aged it by keeping whichever of 377 local disturbances lowered it, and relaxed its atoms and its period. It is one model of many possible local structures.", "method": "Plane-wave PAW DFT in our DFT code, with waves that fade out about a cutoff of 510 eV and end at 561, the one k-point (¼, ¼, ¼) and 0.01 eV of Gaussian smearing. The meta-GGA r²SCAN and the screened hybrid HSE06 each relaxed all the atoms, at a fixed lattice. The learned potential PET-MAD, which knows no charge, relaxed 40 starts near this site and proposed 8 forms. Rough neutral single points, and then the relaxed states' orbitals, suggested which charges could be stable with the Fermi level between about -0.6 and 6.9 eV on HSE06's scale below. No charge past ±4 was tried, nor past ±2 in a cell that differs from the clean one only by an O atom or an added H. r²SCAN relaxed the likeliest forms, and some that were built by rule, with the charge +2, +1, 0, −1 or −2. In each charge that it held, it also relaxed any new form among the lowest two that another learned potential found from those forms and 32 or more distortions. That search had two rounds, whose starts and forms are counted together, repeats included. The second had more and other distortions, and handed up to twice as many forms to r²SCAN. HSE06 relaxed the lowest of them and further starts, with the charge +2, +1, 0, −1, −2 or −3. Each charge's lowest state was then solved again, in every functional, with a free spin and a search for lower electronic states. A charge counts only if it stays at the defect. Its periodic images are removed by this study's own solution of Komsa and Pasquarello's model, with a Gaussian charge and a fitted dipole between layers of calculated permittivity, lined up at the far atoms. As a check, HSE06 relaxed each state again in a cell of twice the area, without that search. A layer's band edges are calculated apart, in the same functional on a k-mesh, and lined up by the potential at its inner atoms. They are the bulk material's, and lack a thin layer's confinement, though a monolayer's are those of the lone sheet. A crystal's have r²SCAN's shift from spin–orbit coupling, which nothing else has, and a glass's lie in the tails of its bands. No energy has vibrations or temperature.", "known_errors": "Against 10 measured levels of dangling bonds at Si and SiC under SiO₂, HSE06 was 0.58 eV off on average (28% of the gap). That failed our check, as it did no better between like cases than predicting no change. On Si its +1/0 levels were on average 0.31 eV too low (28%), and its 0/−1 levels 0.13 eV too high (12%). On SiC those of a C adatom over a second-layer C, which may not be the measured centre, were 2.01 eV too high (62%). Against 46 measured levels of main-group defects in bulk crystals, placed in the middle of such stacks' channels, HSE06 gave a value for 43, and was 0.13 eV off on average (7% of the gap). That missed our marks, but beat predicting no change between like cases. Against 24 measured levels of transition metals placed likewise, HSE06 was 0.18 eV off on average (13% of the gap). That passed our check. Against 9 measured levels in insulators, which are less surely assigned, HSE06 gave a value for 7, and was 0.54 eV off on average (8% of the insulator's calculated gap), mostly too low. That missed our marks, but beat predicting no change between like cases. Against 36 measured valence offsets at insulators, HSE06 was 0.73 eV off on average (36% of their size), mostly too low. That missed our marks, but beat predicting no change between like cases. HSE06's isotropic hyperfine couplings were a median of 22% from 9 measured ones. That missed our marks, but beat predicting no change between like cases. This stack's HSE06 barrier for holes from monoclinic HfO₂ into amorphous SiO₂, as a mean over its interfaces, is 0.44 eV (43%) under the median of 2 laboratories' measurements. A 4×4 k-mesh moved r²SCAN's formation energies of seven defects by up to 0.03 eV (about 1%) in a stack on Si that is 12 Å wide, and a Si vacancy's by 0.18 eV (about 5%) in one of 11 Å. The search for forms had one round unless the method says two, and it can miss a lower one, above all in a glass. After one round, a harder search put some charge over 0.1 eV lower in r²SCAN in 18 of 70 random defects, by 0.55 eV on average (19% of those formation energies) and up to 1.3. After two, a third round did so in 8 of 50 others, by 0.47 eV on average (23% of those formation energies) and up to 1.0. A state with fewer than two unpaired electrons had our DFT code's light search for lower electronic states, and its standard one lowered none of 180 such states. In 139 defects, VASP's r²SCAN levels on the same structures differed by 0.02 eV on average (0.8% of the first layer's HSE06 gap).", "notes": ["In HSE06 these atoms have left their sites in the clean stack, by up to 2.0 Å: in charge +1, Hf268; in charge −1 and −2, O229 and O230. The energies and levels of such a charge include that rearrangement.", "A cell of twice the area moves HSE06's energy of charge −2 by +0.15 eV, so the values aren't converged to better than that.", "The defect may have further levels in its own layer's wider gap, since a charge whose orbital lies in the bands of monoclinic HfO₂ can't be kept on it here.", "In charge +1 it lies 3.4 Å into the amorphous SiO₂ from interface 2, monoclinic HfO₂(001) over amorphous SiO₂.", "At a level outside the gap of monoclinic HfO₂, one of the two charges would in time give its carrier to those bands. It stays at the defect here, since this thin cell's gap is wider or its own atoms hold it."], "conventions": "Edges, levels and orbitals count from each functional's own valence edge of monoclinic HfO₂, where that layer comes nearest to the defect. A formation energy has the Fermi level there, and exchanges atoms with hcp Hf and Si. A solid element has its r²SCAN structure, a dense k-mesh, and no spin unless it's Cr, Mn, Fe, Co or Ni. A hybrid's energy for a metal is a doubtful zero, as the program often warned there of an unstable state, and its search lowered Co and Ni by 0.1 to 0.3 eV an atom. Atoms keep their numbers in the clean stack. The near atoms' places count from the defect's centre, with z across the layers. Each is at its periodic image nearest that, so a bond may cross the cell's edge. An IAO charge is an atom's charge in our DFT code's intrinsic atomic orbitals. A distortion includes any shift of whole layers against each other, which so small a cell can exaggerate.", "the_site_in_the_clean_stack_in_HSE06": {"atoms": [{"atom": "Si181", "bonds_angstrom": ["O 1.578", "O 1.605", "O 1.618", "O 1.643"], "bond_angles_degrees": [107.0, 107.1, 107.1, 111.2, 111.5, 112.7], "iao_charge": 1.82}]}, "band_edges_eV": {"HSE06": {"monoclinic HfO₂": {"valence": 0.0, "conduction": 5.68}, "amorphous SiO₂": {"valence": -0.61, "conduction": 6.86}}, "HISS": {"monoclinic HfO₂": {"valence": 0.0, "conduction": 6.51}, "amorphous SiO₂": {"valence": -0.67, "conduction": 7.87}}, "TASK": {"monoclinic HfO₂": {"valence": 0.0, "conduction": 5.51}, "amorphous SiO₂": {"valence": -0.54, "conduction": 7.96}}, "r²SCAN": {"monoclinic HfO₂": {"valence": 0.0, "conduction": 4.58}, "amorphous SiO₂": {"valence": -0.5, "conduction": 5.86}}, "G₀W₀ from HSE06, in the bulk crystal, on HSE06's scale, with no like correction to the defect's levels": {"known_error": "G₀W₀'s edges aren't shown to be better than the hybrids'. It has no vertex terms or vibrations, its gap of Si is 1.41 eV, or 26% over the 1.12 measured at room temperature, and a start from r²SCAN made seven crystals' gaps 6 to 15% narrower.", "monoclinic HfO₂": {"valence": -0.84, "conduction": 5.76}}}, "lowest held charges as the Fermi level rises through the gap of monoclinic HfO₂": {"HSE06": ["0", "−1"], "HISS": ["+1", "0", "−1"], "TASK": ["0"], "r²SCAN": ["0"]}, "charge_transition_levels": [{"charges": "+1/0", "eV": {"HSE06": -0.31, "HISS": 0.11, "TASK": -0.15, "r²SCAN": -1.02}, "against monoclinic HfO₂": {"under the valence edge": ["HSE06", "TASK", "r²SCAN"], "in the gap": ["HISS"]}, "in_HSE06": {"both_charges_can_be_the_lowest": true, "mass_weighted_distortion_angstrom_root_u": 26.2, "note": "The two charges differ in their bonds, so the distortion and any relaxation energy include that rebonding, which may have a barrier.", "from the edges of monoclinic HfO₂, eV": {"over_valence": -0.31, "under_conduction": 5.99}, "from the edges of amorphous SiO₂, eV": {"over_valence": 0.3, "under_conduction": 7.17}, "eV in a cell of twice the area": -0.52}}, {"charges": "0/−1", "eV": {"HSE06": 5.67, "HISS": 6.31, "TASK": 5.73, "r²SCAN": 4.79}, "against monoclinic HfO₂": {"in the gap": ["HSE06", "HISS"], "over the conduction edge": ["TASK", "r²SCAN"]}, "in_HSE06": {"both_charges_can_be_the_lowest": true, "mass_weighted_distortion_angstrom_root_u": 13.9, "note": "The two charges differ in their bonds, so the distortion and any relaxation energy include that rebonding, which may have a barrier.", "from the edges of monoclinic HfO₂, eV": {"over_valence": 5.67, "under_conduction": 0.02}, "from the edges of amorphous SiO₂, eV": {"over_valence": 6.28, "under_conduction": 1.2}, "at the fixed atoms of charge −1": {"vertical_level_eV": 4.19, "relaxation_energy_eV": 1.47}, "eV in a cell of twice the area": 5.84}}, {"charges": "−1/−2", "eV": {"HSE06": 5.73, "HISS": 6.58, "TASK": 5.59, "r²SCAN": 4.89}, "against monoclinic HfO₂": {"over the conduction edge": ["HSE06", "HISS", "TASK", "r²SCAN"]}, "in_HSE06": {"both_charges_can_be_the_lowest": true, "mass_weighted_distortion_angstrom_root_u": 5.5, "note": "The two charges differ in their bonds, so the distortion and any relaxation energy include that rebonding, which may have a barrier.", "from the edges of monoclinic HfO₂, eV": {"over_valence": 5.73, "under_conduction": -0.05}, "from the edges of amorphous SiO₂, eV": {"over_valence": 6.34, "under_conduction": 1.13}, "at the fixed atoms of charge −2": {"vertical_level_eV": 4.81, "relaxation_energy_eV": 0.92}, "eV in a cell of twice the area": 5.85}}], "U = E(q+1) + E(q−1) − 2E(q), in eV, by q": {"0": {"HSE06": 5.98, "HISS": 6.19, "TASK": 5.88, "r²SCAN": 5.81}, "−1": {"HSE06": 0.07, "HISS": 0.27, "TASK": -0.14, "r²SCAN": 0.1}}, "charge_states": [{"charge": "+1", "formation_energy_eV": {"HSE06": 0.31, "HISS": -0.04, "r²SCAN": 0.88}, "in_HSE06": {"net_spin_moment_mu_B": 1, "atoms": [{"atom": "Hf268", "bonds_angstrom": {"O229": 1.866, "O262": 1.868, "O238": 1.882, "O147": 2.4}, "bond_angles_degrees": [96.0, 98.6, 99.1, 100.5, 112.8, 142.1], "iao_charge": 1.71}, {"atom": "O251", "bonds_angstrom": {"Hf5": 2.177, "Hf10": 2.207}, "bond_angles_degrees": [103.2], "iao_charge": -0.45, "iao_charge_in_the_clean_stack": -0.87}], "new_bonds_angstrom": {"O147–Hf268": 2.4, "O229–Hf268": 1.87, "O238–Hf268": 1.88, "O262–Hf268": 1.87}, "largest_move_of_a_host_atom_angstrom": {"within 5 Å": 0.52, "beyond": 0.33}, "hirshfeld_spins": {"O251": 0.86}, "hyperfine_couplings_MHz": [{"atom": "O251", "isotope": "O-17", "isotropic": -42.0, "principal_values": [-312.3, 92.3, 94.0]}, {"atom": "O193", "isotope": "O-17", "isotropic": -16.2, "principal_values": [-29.9, -9.5, -9.3]}, {"atom": "O223", "isotope": "O-17", "isotropic": -9.2, "principal_values": [-18.8, -4.5, -4.3]}, {"atom": "Hf10", "isotope": "Hf-177", "isotropic": -13.9, "principal_values": [-15.5, -13.7, -12.6]}], "localised_orbitals": [{"eV": 2.47, "spin": "down", "filling": 0.0, "share_on_the_near_atoms": 0.78, "largest_shares": {"O251": 0.77}}, {"eV": 5.61, "spin": "up", "filling": 0.0, "share_on_the_near_atoms": 0.9, "largest_shares": {"Hf268": 0.49, "O250": 0.09}}, {"eV": 5.61, "spin": "down", "filling": 0.0, "share_on_the_near_atoms": 0.9, "largest_shares": {"Hf268": 0.49, "O250": 0.09}}], "included_correction_for_periodic_images_eV": 0.18, "near_atoms_angstrom": {"O262": [1.25, 0.07, -1.2], "O251": [0.13, -0.7, 1.62], "O229": [-1.44, 0.9, -0.62], "Hf268": [-0.5, -0.19, -1.81], "O238": [-0.76, -1.84, -0.94], "Si172": [-2.2, 1.46, 0.69], "O137": [0.76, 1.99, 1.8], "Si188": [2.73, 0.48, -0.69], "O193": [-2.14, 0.44, 1.98], "Si159": [-0.83, -3.06, 0.09], "O203": [2.89, 1.42, 0.56], "Hf10": [-0.29, 0.83, 3.15], "O223": [-1.43, -2.8, 1.6], "O139": [-1.72, 2.95, 0.95], "O239": [0.66, -3.6, 0.56], "O144": [0.87, 3.61, -0.48], "Si180": [0.93, 3.46, 1.13], "Hf5": [0.32, -2.53, 2.78], "O147": [-1.88, 0.08, -3.75]}}, "change of HSE06's formation energy in a cell of twice the area, eV": 0.07}, {"charge": "0", "formation_energy_eV": {"HSE06": 0.0, "HISS": 0.07, "r²SCAN": -0.14}, "in_HSE06": {"net_spin_moment_mu_B": 0, "atoms": [{"atom": "Hf268", "bonds_angstrom": {"O262": 1.901, "O238": 1.945, "O229": 1.945, "O251": 1.986, "O137": 2.382}, "iao_charge": 1.59}, {"atom": "Hf4", "bonds_angstrom": {"O131": 1.905, "O203": 1.968, "O126": 2.038, "O209": 2.099, "O120": 2.281, "O101": 2.63}, "iao_charge": 1.6, "iao_charge_in_the_clean_stack": 1.6}, {"atom": "O137", "bonds_angstrom": {"Si180": 1.64, "Hf10": 2.165, "Hf268": 2.382}, "bond_angles_degrees": [93.1, 129.2, 136.6], "iao_charge": -0.88, "iao_charge_in_the_clean_stack": -0.87}], "new_bonds_angstrom": {"O137–Hf268": 2.38, "O229–Hf268": 1.95, "O238–Hf268": 1.94, "O251–Hf268": 1.99, "O262–Hf268": 1.9}, "broken_bonds_angstrom": {"Hf4–O137": 2.97}, "largest_move_of_a_host_atom_angstrom": {"within 5 Å": 0.58, "beyond": 0.13}, "included_correction_for_periodic_images_eV": 0.0, "near_atoms_angstrom": {"Hf268": [0.0, 0.0, 0.0], "O262": [1.56, -0.37, -1.02], "O238": [-0.85, -1.66, -0.56], "O229": [-1.44, 1.15, -0.62], "O251": [0.2, -0.71, 1.84], "O137": [0.41, 1.84, 1.45], "Si172": [-2.3, 1.64, 0.63], "O193": [-2.2, 0.57, 1.91], "Si188": [2.93, 0.33, -0.57], "Si159": [-0.82, -3.04, 0.19], "O203": [2.81, 1.24, 0.73], "Hf10": [-0.34, 0.79, 3.19], "Si180": [0.82, 3.39, 1.08], "O223": [-1.37, -2.9, 1.74], "O239": [0.71, -3.55, 0.63], "O139": [-1.86, 3.14, 0.94], "O144": [0.88, 3.68, -0.5], "Hf4": [3.18, 1.98, 2.51], "O209": [2.32, 3.7, 1.66], "O126": [3.26, 0.14, 3.37], "O101": [1.28, 1.53, 4.27], "O131": [5.04, 2.28, 2.21], "O120": [2.89, 3.59, 4.1]}}, "change of HSE06's formation energy in a cell of twice the area, eV": -0.14, "higher_forms_without_the_electronic_search": {"HSE06": [{"eV_higher": 0.2, "net_spin_moment_mu_B": 0, "new_bonds_angstrom": {"Hf2–O230": 2.17, "Hf7–O230": 2.2, "O137–Hf268": 2.3, "Si182–O229": 1.65, "O193–Hf268": 2.25, "O229–Hf268": 2.81, "O238–Hf268": 1.94, "O251–Hf268": 1.94, "O262–Hf268": 1.91}, "broken_bonds_angstrom": {"Hf4–O137": 2.87, "Si182–O230": 3.15}}], "r²SCAN": [{"eV_higher": 0.17, "net_spin_moment_mu_B": 0, "new_bonds_angstrom": {"Hf2–O230": 2.18, "Hf7–O230": 2.2, "O137–Hf268": 2.3, "Si182–O229": 1.65, "O193–Hf268": 2.26, "O229–Hf268": 2.79, "O238–Hf268": 1.94, "O251–Hf268": 1.94, "O262–Hf268": 1.91}, "broken_bonds_angstrom": {"Hf4–O137": 2.86, "Si182–O230": 3.13}}, {"eV_higher": 1.54, "net_spin_moment_mu_B": 0, "new_bonds_angstrom": {"O147–Hf268": 2.44, "O229–Hf268": 1.86, "O238–Hf268": 1.88, "O262–Hf268": 1.87}}]}}, {"charge": "−1", "formation_energy_eV": {"HSE06": 5.66, "HISS": 6.38, "r²SCAN": 4.65}, "in_HSE06": {"net_spin_moment_mu_B": 1, "atoms": [{"atom": "Hf268", "bonds_angstrom": {"O262": 1.914, "O238": 1.961, "O251": 1.99, "O193": 2.356, "O137": 2.36}, "iao_charge": 1.32}, {"atom": "Si182", "bonds_angstrom": {"O208": 1.607, "O229": 1.608, "O148": 1.62, "O150": 1.637}, "bond_angles_degrees": [100.5, 105.2, 106.6, 109.5, 112.1, 122.4], "iao_charge": 1.83, "iao_charge_in_the_clean_stack": 1.84}, {"atom": "O230", "bonds_angstrom": {"Si172": 1.643, "Hf7": 2.146, "Hf2": 2.156}, "bond_angles_degrees": [103.4, 108.9, 136.5], "iao_charge": -0.85, "iao_charge_in_the_clean_stack": -0.92}], "new_bonds_angstrom": {"Hf2–O230": 2.16, "Hf7–O230": 2.15, "O137–Hf268": 2.36, "Si182–O229": 1.61, "O193–Hf268": 2.36, "O238–Hf268": 1.96, "O251–Hf268": 1.99, "O262–Hf268": 1.91}, "broken_bonds_angstrom": {"Si182–O230": 3.2}, "largest_move_of_a_host_atom_angstrom": {"within 5 Å": 2.01, "beyond": 0.36}, "hirshfeld_spins": {"Hf268": 0.55, "Si172": 0.11}, "hyperfine_couplings_MHz": [{"atom": "Hf268", "isotope": "Hf-177", "isotropic": 476.4, "principal_values": [453.7, 466.3, 509.2]}, {"atom": "O229", "isotope": "O-17", "isotropic": -80.8, "principal_values": [-91.3, -75.6, -75.3]}, {"atom": "O139", "isotope": "O-17", "isotropic": -42.1, "principal_values": [-50.7, -37.8, -37.7]}, {"atom": "Si172", "isotope": "Si-29", "isotropic": -23.7, "principal_values": [-34.9, -18.1, -17.9]}], "localised_orbitals": [{"eV": 4.93, "spin": "up", "filling": 1.0, "share_on_the_near_atoms": 0.91, "largest_shares": {"Hf268": 0.47, "O229": 0.09, "Si172": 0.08}}], "included_correction_for_periodic_images_eV": 0.04, "near_atoms_angstrom": {"Hf268": [-0.24, 0.14, 0.17], "O262": [1.33, 0.23, -0.92], "O238": [-0.9, -1.55, -0.57], "O251": [0.33, -0.69, 1.88], "O137": [0.52, 1.89, 1.56], "O193": [-1.93, 0.44, 1.79], "Si188": [2.84, 0.54, -0.52], "Si159": [-0.85, -2.94, 0.19], "Si172": [-2.62, 1.71, 0.98], "Hf10": [-0.32, 0.79, 3.23], "O229": [-3.13, 1.17, -0.46], "O203": [3.01, 1.39, 0.79], "O223": [-1.39, -2.82, 1.74], "O239": [0.68, -3.49, 0.62], "Si180": [0.86, 3.43, 1.13], "O139": [-1.86, 3.12, 0.94], "O144": [0.91, 3.71, -0.46], "O230": [-4.01, 1.74, 1.85], "Si182": [-4.23, 1.94, -1.34], "O150": [-3.65, 1.66, -2.85], "Hf2": [-4.26, -0.16, 2.83], "O148": [-4.52, 3.43, -0.78], "O208": [-5.62, 1.14, -1.28], "Hf7": [-4.98, 3.12, 3.17]}}, "change of HSE06's formation energy in a cell of twice the area, eV": 0.04, "higher_forms_without_the_electronic_search": {"r²SCAN": [{"eV_higher": 0.39, "net_spin_moment_mu_B": 1, "new_bonds_angstrom": {"O137–Hf268": 2.68, "O229–Hf268": 1.95, "O238–Hf268": 1.95, "O251–Hf268": 1.97, "O262–Hf268": 1.9}}, {"eV_higher": 0.93, "net_spin_moment_mu_B": 1, "new_bonds_angstrom": {"O229–Hf268": 1.92, "O238–Hf268": 1.9, "O262–Hf268": 1.89}}]}}, {"charge": "−2", "formation_energy_eV": {"HSE06": 11.4, "HISS": 12.96, "r²SCAN": 9.53}, "in_HSE06": {"net_spin_moment_mu_B": 0, "atoms": [{"atom": "Hf268", "bonds_angstrom": {"O251": 1.902, "O262": 1.93, "O238": 1.968, "O193": 2.213, "O137": 2.232}, "iao_charge": 1.58}, {"atom": "Hf4", "bonds_angstrom": {"O131": 1.897, "O203": 1.952, "O126": 2.036, "O209": 2.145, "O120": 2.237, "O101": 2.329}, "iao_charge": 1.55, "iao_charge_in_the_clean_stack": 1.6}, {"atom": "O137", "bonds_angstrom": {"Si180": 1.624, "Hf268": 2.232, "Hf10": 2.328}, "bond_angles_degrees": [86.0, 133.6, 137.3], "iao_charge": -0.9, "iao_charge_in_the_clean_stack": -0.87}, {"atom": "Si182", "bonds_angstrom": {"O208": 1.613, "O148": 1.617, "O229": 1.623, "O150": 1.636}, "bond_angles_degrees": [99.4, 104.1, 105.8, 111.3, 111.9, 124.1], "iao_charge": 1.83, "iao_charge_in_the_clean_stack": 1.84}, {"atom": "O230", "bonds_angstrom": {"Si172": 1.608, "Hf2": 2.183, "Hf7": 2.185}, "bond_angles_degrees": [102.7, 110.9, 129.5], "iao_charge": -0.85, "iao_charge_in_the_clean_stack": -0.92}], "new_bonds_angstrom": {"Hf2–O230": 2.18, "Hf7–O230": 2.18, "O137–Hf268": 2.23, "Si182–O229": 1.62, "O193–Hf268": 2.21, "O238–Hf268": 1.97, "O251–Hf268": 1.9, "O262–Hf268": 1.93}, "broken_bonds_angstrom": {"Hf4–O137": 2.86, "Si182–O230": 3.17}, "largest_move_of_a_host_atom_angstrom": {"within 5 Å": 1.85, "beyond": 0.44}, "localised_orbitals": [{"eV": 5.31, "spin": "both", "filling": 1.0, "share_on_the_near_atoms": 0.52, "largest_shares": {"Hf10": 0.23, "Hf5": 0.14, "Hf16": 0.11, "O112": 0.07}}], "included_correction_for_periodic_images_eV": 0.0, "near_atoms_angstrom": {"Hf268": [-0.25, 0.17, 0.2], "O262": [1.33, 0.26, -0.92], "O238": [-0.87, -1.53, -0.57], "O251": [0.42, -0.68, 1.76], "O137": [0.44, 1.88, 1.47], "O193": [-1.9, 0.47, 1.64], "Si188": [2.84, 0.54, -0.47], "Si159": [-0.88, -2.93, 0.18], "O229": [-2.93, 1.27, -0.52], "Hf10": [-0.39, 0.66, 3.27], "Si172": [-2.69, 1.76, 1.02], "O203": [2.98, 1.37, 0.85], "O239": [0.63, -3.49, 0.62], "O223": [-1.51, -2.81, 1.69], "Si180": [0.84, 3.42, 1.14], "O139": [-1.87, 3.12, 0.9], "O144": [0.89, 3.74, -0.44], "Hf4": [3.01, 1.97, 2.71], "O126": [3.14, 0.06, 3.4], "O209": [2.32, 3.76, 1.75], "O101": [1.33, 1.59, 4.27], "Si182": [-4.14, 1.94, -1.36], "O230": [-4.09, 1.68, 1.79], "O150": [-3.6, 1.65, -2.88], "Hf2": [-4.3, -0.22, 2.84], "O148": [-4.49, 3.42, -0.8], "O208": [-5.5, 1.09, -1.25], "O131": [4.9, 2.14, 2.68], "O120": [2.88, 3.65, 4.18], "Hf7": [-4.99, 3.1, 3.19]}}, "change of HSE06's formation energy in a cell of twice the area, eV": 0.15}], "to_add_to_HSE06's_formation_energies_eV": {"with Hf from monoclinic HfO₂ that is in equilibrium with the element O": 10.91, "with Si from amorphous SiO₂ that is in equilibrium with the element O": -8.58}, "charges_tried_and_not_held": {"HSE06": {"+2": "the charge or a change of bonds went elsewhere in the stack", "−3": "an electron lay in the stack's own empty states, wholly or in part"}, "r²SCAN": {"+2": "a hole lay in the stack's own filled states, wholly or in part"}}, "agreement_of_the_functionals": {"formation_energies_of_one_sign": "2 of 4"}, "run_times": ["r²SCAN relaxation in our DFT code, 14 runs (267 atoms): 128 to 2,341 s each on 16 vCPUs (AMD EPYC, AMD EPYC 9755, Intel Xeon, Intel Xeon Platinum 8488C).", "search of the defect's forms with the learned potential PET-MAD, 2 runs (267 atoms): 238 to 293 s each on 16 vCPUs (AMD EPYC).", "r²SCAN single point with a search for lower states in our DFT code, 3 runs (267 atoms): 174 to 344 s each on 32 vCPUs (AMD EPYC).", "r²SCAN rough single points on the proposed forms in our DFT code (267 atoms): 219 s on 16 vCPUs (AMD EPYC).", "relaxations with a learned potential, and not DFT, 5 runs (267 atoms): 6 to 13 s each on one shared H100.", "r²SCAN relaxation in our DFT code, 8 runs (267 atoms): 15 to 36 s each on one H100.", "r²SCAN single point with a search for lower states in our DFT code, 3 runs (267 atoms): 19 to 38 s each on one H100.", "HSE06 relaxation in our DFT code (267 atoms): 445 s on 32 vCPUs (AMD EPYC).", "HSE06 single point with a search for lower states in our DFT code (267 atoms): 61 s on one H200.", "HSE06 relaxation in our DFT code, 12 runs (267 to 534 atoms): 26 to 182 s each on one H100.", "HSE06 single point with a search for lower states in our DFT code, 7 runs (267 atoms): 60 to 80 s each on one H100.", "HISS single point with a search for lower states in our DFT code, 4 runs (267 atoms): 86 to 110 s each on one H100.", "HISS single point with a search for lower states in our DFT code (267 atoms): 89 s on one H200.", "TASK single point with a search for lower states in our DFT code, 4 runs (267 atoms): 20 to 38 s each on one H100.", "TASK single point with a search for lower states in our DFT code (267 atoms): 20 s on one H200."]}